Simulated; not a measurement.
{"formula": "LaPd2Al2", "space_group": "I4/mmm", "property": "relaxed structure and formation energy", "method": {"name": "r²SCAN", "program": "dft", "known_error": "On alloys and other crystals with few anions or none in our tests, it missed measured formation enthalpies by 0.05 eV per atom and volumes by 1.5% on average. Its competing phases and elements may have used any of our builds. Put on one zero, their energies agreed within 0.13 meV per atom in nine of ten, but about one magnetic run in fifty ended in another state."}, "notes": ["A learned potential took the relaxation's first steps, and DFT finished it. No distortion of lower symmetry was looked for, except any that an order of spins or orbitals brings, so the crystal may be unstable against one.", "The hull is built from a list of measured and predicted phases of these elements, in the same method. Most of those were relaxed by a learned potential and then loosely by DFT, which in a few left the potential's cell as it was.", "In our tests the cohesive energies of 22 transition metals missed by 0.4 eV per atom on average, and a compound carries its elements' errors in proportion.", "The states at the Fermi level are averaged over about 0.1 eV.", "The formation energy is relative to double hcp La, fcc Pd (ferromagnetic in r²SCAN, unlike the real metal; the moments lower that metal by about 10 meV per Pd atom) and fcc Al."], "structure": {"cell": {"a": 4.222, "c": 11.137}, "sites": [["La", "2a", 0, 0, 0], ["Pd", "4e", 0, 0, 0.3757], ["Al", "4d", 0, 0.5, 0.25]], "relaxed_in": "r²SCAN", "before_relaxation": {"source": "a calculated one from the Alexandria database", "space_group": "I4/mmm", "cell": {"a": 4.239, "c": 11.187}, "sites": [["La", "2a", 0, 0, 0], ["Pd", "4e", 0, 0, 0.3761], ["Al", "4d", 0, 0.5, 0.25]]}}, "values": {"formation_energy_eV_per_atom": -0.868, "energy_above_hull_meV_per_atom": 21, "cohesive_energy_eV_per_atom": 4.73, "band_gap_eV": 0.0, "states_at_fermi_level_per_eV_per_atom": 0.7, "unenhanced_sommerfeld_coefficient_mJ_per_K2_per_mol_of_atoms": 1.66, "density_g_per_cm3": 6.79, "volume_Å3_per_atom": 19.85, "magnetic_order": "none", "dimensions_of_bonding": 3, "is_polar": false, "nearest_neighbours_Å": {"Pd–Al": 2.53, "La–Pd": 3.29}, "neighbours": {"La": "8 Pd at 3.29 Å and 8 Al at 3.49 Å", "Pd": "4 Al at 2.53 Å, 1 Pd at 2.77 Å and 4 La at 3.29 Å", "Al": "4 Pd at 2.53 Å, 4 Al at 2.99 Å and 4 La at 3.49 Å [distorted cuboctahedron]"}, "lowest_mixture_of_other_formulas": [{"formula": "LaPd2Al3", "space_group": "P6/mmm", "share_of_atoms": 0.343, "formation_energy_eV_per_atom": -0.877, "structure_is_from": "the Materials Project"}, {"formula": "LaPd3Al2", "space_group": "Pnma", "share_of_atoms": 0.343, "formation_energy_eV_per_atom": -0.915, "structure_is_from": "OQMD"}, {"formula": "La3Pd4Al4", "space_group": "Immm", "share_of_atoms": 0.314, "formation_energy_eV_per_atom": -0.875, "structure_is_from": "Alexandria"}], "energy_above_that_mixture_meV_per_atom": 21}, "notes_on_the_results": {"notes": ["Another structure of this formula, one from the Materials Project in space group P4/nmm, lies 19 meV per atom below the crystal. That structure has a formation energy of −0.887 eV per atom and 19.7 Å³ per atom, and is listed with 10 atoms in its primitive cell. On its own mesh of k-points, that structure's gap is zero in r²SCAN. The Materials Project or the COD lists a sample in that space group.", "No lower state came from starting with parallel or opposed spins."]}, "run_times": {"relaxation_and_ground_state": ["The learned potential PET-MAD, first guess at the structure, which DFT may not use (5 atoms): 14 s on 4 vCPUs (AMD EPYC).", "r²SCAN single point, 10 runs: from 4 s (5 atoms, 400 k-points, light settings) to 15 s (10 atoms, 200 k-points, spin-polarised, light settings) on 4 vCPUs (AMD EPYC), summing to 72 s.", "r²SCAN single point (10 atoms, 288 k-points, spin-polarised, light settings): 7 s on 16 vCPUs (AMD EPYC).", "r²SCAN relaxation, 2 runs (5 atoms, 5 steps): 9 s (400 k-points) and 12 s (864 k-points) on 4 vCPUs (AMD EPYC).", "r²SCAN single point with band energies (5 atoms, 512 k-points, bands at 187 k-points): 9 s on 4 vCPUs (AMD EPYC).", "Together these used 9.6 vCPU-minutes."]}}